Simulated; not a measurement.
{"formula": "Ti", "space_group": "P6_3/mmc", "property": "thermal expansion", "method": {"name": "the quasi-harmonic approximation to first order (Grüneisen's relation), by finite displacements in r²SCAN", "program": "The DFT code for the forces and stresses, with our own scripts for the phonons and their sums", "known_error": "In our test of r²SCAN on 24 metals, mostly elements, the mean coefficient near 300 K was typically 10% from the measured one, and nine in ten were within 27%, while along an axis r²SCAN and PBEsol differed by up to 7 × 10⁻⁶/K in seven metals, and by 17 in a layered one."}, "notes": ["The phonons are frozen waves at 14 special wavevectors, in supercells of up to 12 atoms, with the crystal pulled and pushed by up to 0.8%.", "The modes and the stiffness are kept as at 0 K, so above 300 K a real crystal's coefficient usually rises further than these do.", "The full quasi-harmonic approximation, which lets the crystal soften as it swells, is no surer than the first order. Here it takes each frequency as a straight line in the strain, which raised its value by 1 to 8% in our test on seven cubic crystals.", "In our test, a finer set of wavevectors typically moved the Grüneisen parameter of a group of modes by under 0.1, but by up to 0.4, and its mean frequency by up to 6%.", "In a metal the axes are much less sure than their mean.", "Left out are defects, melting and other changes of phase, and any anharmonicity beyond the modes' shift with strain.", "In our test the first-order coefficient in plain r²SCAN was 15% too low for Ti, and 11% for Cu.", "The electrons are smeared by 0.25 eV, which weakens any anomaly that comes from the Fermi surface.", "A mean coefficient is over the directions, and at one temperature unless a range is named. The bulk moduli are Reuss's bound. Those at 0 and 300 K are the static lattice's at those temperatures' volumes, so they have only the softening that comes from swelling. The modes are grouped by frequency, and their Grüneisen parameters are weighted by heat capacity. Those, the thermal pressures and any compliances are at the volume of 0 K with zero-point motion, and the mean coefficient is the thermal pressure over three times the modulus there.", "The remaining notes are on the crystal's structure and ground state.", "A real form can lie above another if it is made at high pressure or temperature. DFT can also misrank two forms, as r²SCAN puts rutile above anatase, and hcp Co above bcc."], "caution": "The crystal's structure or ground state is in some doubt; see the notes after the results.", "structure": {"cell": {"a": 2.936, "c": 4.638}, "sites": [["Ti", "2c", "1/3", "2/3", 0.25]], "relaxed_in": "r²SCAN", "starting_structure": "a measured one from the Crystallography Open Database"}, "values": {"mean_linear_expansion_at_300_K_1e-6_per_K": 7.3, "expansion_by_axis_at_300_K_1e-6_per_K": {"a": 9.1, "b": 9.1, "c": 3.5}, "thermal_pressure_by_axis_at_300_K_MPa_per_K": {"a": 2.8, "b": 2.8, "c": 2.1}, "compliances_at_0_K_per_TPa": {"S11 + S12": 4.64, "S13": -1.78, "S33": 6.5}, "mean_linear_expansion_by_temperature_1e-6_per_K": {"100 K": 4.0, "200 K": 6.5, "300 K": 7.3, "400 K": 7.6, "500 K": 7.8, "700 K": 8.0, "1000 K": 8.3, "1300 K": 8.6}, "mean_linear_expansion_from_300_to_1000_K_1e-6_per_K": 7.9, "fully_quasi_harmonic_expansion_at_300_K_1e-6_per_K": 7.4, "electrons_part_of_expansion_1e-6_per_K": 0.2, "mean_gruneisen_parameter_at_300_K": 1.1, "mean_frequency_by_third_of_the_modes_cm-1": {"lowest": 117, "middle": 193, "highest": 248}, "gruneisen_parameter_by_third_of_the_modes": {"lowest": 0.6, "middle": 1.3, "highest": 1.5}, "part_of_mean_expansion_by_third_of_the_modes_1e-6_per_K": {"lowest": 1.3, "middle": 2.7, "highest": 3.0}, "thermal_pressure_at_300_K_MPa_per_K": 2.5, "zero_point_swelling_percent_of_volume": 0.34, "volume_at_300_K_Å3_per_atom": 17.44, "density_at_300_K_g_per_cm3": 4.56, "static_bulk_modulus_GPa": 117, "bulk_modulus_at_0_K_GPa": 116, "bulk_modulus_at_300_K_GPa": 114, "heat_capacity_at_constant_pressure_at_300_K_J_per_K_mol_atoms": 24.1, "specific_heat_at_300_K_J_per_g_K": 0.503, "electrons_part_of_heat_capacity_J_per_K_mol_atoms": 0.7}, "measured": ["The measured bulk modulus is 106.4 GPa, at 20 °C, by resonant ultrasound spectroscopy, on a polycrystal (Ledbetter et al., Journal of Applied Physics, 2004).", "The measured heat capacity is 25 J/(K·mol of atoms), at 298 K (quoted by the CRC Handbook of Chemistry and Physics, 2000).", "The measured linear thermal expansion is 8.22 × 10⁻⁶/K, at 300 K, by X-ray diffraction, on a polycrystal (Nishiyama et al., arXiv:2609.33302, 2026).", "The measured linear thermal expansion is 6.51 × 10⁻⁶/K, along c, at 300 K, by X-ray diffraction, on a polycrystal (Nishiyama et al., arXiv:2609.33302, 2026).", "The measured linear thermal expansion is 9.37 × 10⁻⁶/K, in the basal plane, at 300 K, by X-ray diffraction, on a polycrystal (Nishiyama et al., arXiv:2609.33302, 2026).", "The measured Grüneisen parameter is 1.15, from expansion, compressibility and heat capacity (assessed by Murali et al., arXiv:1504.03537, 2015).", "Measured: Grüneisen parameter 1.09 (zero-pressure value).", "Measured: Grüneisen parameter 1.2 (hcp, 293 K).", "Measured: bulk modulus 108 GPa (polycrystal, annealed, commercial purity).", "Measured: bulk modulus 114 GPa (hcp alpha phase, compression experiment).", "Measured: bulk modulus 110 GPa (commercial purity).", "Measured: density 4.51 g/cm³ (hex).", "Measured: density 4.5 g/cm³ (298 K).", "Measured: density 4.51 g/cm³ (α, hcp, 293 K).", "Measured: heat capacity 25 J/(mol K) (at STP).", "Measured: heat capacity 25.3 J/(mol K) (solid).", "Measured: heat capacity 24.8 J/(K·mol of atoms) (α, 293 K).", "Measured: linear thermal expansion coefficient 8.9 10⁻⁶/K (in-plane of sheet).", "Measured: linear thermal expansion coefficient 9.55 10⁻⁶/K (α, in the basal plane, 273 to 873 K, lattice constants vs temperature).", "Measured: linear thermal expansion coefficient 6.51 10⁻⁶/K (polycrystal, along c, 300 K, X-ray diffraction).", "Measured: linear thermal expansion coefficient 8.41 10⁻⁶/K (α, 273 to 373 K).", "Measured: linear thermal expansion coefficient 9.9 10⁻⁶/K (α (hcp), in the basal plane, 298 K).", "Measured: linear thermal expansion coefficient 8.6 10⁻⁶/K (polycrystal, 298 K, CRC Handbook value).", "Measured: linear thermal expansion coefficient 10.2 10⁻⁶/K (α, in the basal plane, 293 to 673 K, lattice parameters).", "Measured: linear thermal expansion coefficient 10.65 10⁻⁶/K (α, along c, 273 to 873 K, lattice constants vs temperature).", "Measured: volume 17.64 Å³/atom (diffraction).", "Measured: volume 17.66 Å³/atom (diffraction)."], "ground_state": {"method": "r²SCAN", "program": "dft", "energy_above_hull_meV_per_atom": 22, "magnetic_order": "none"}, "notes_on_the_results": {"notes": ["The wavevectors were chosen by the learned potentials PET-OMAD and PET-MAD, which give 6.1 and 6.0 × 10⁻⁶/K for the mean coefficient, on structures that the potentials relaxed and DFT didn't. In our tests such a set typically missed a denser one's mean coefficient by 1%, and one time in ten by 4%, and an axis by three times as much.", "Modes with a negative Grüneisen parameter cancel 1% of what the rest adds to the mean coefficient.", "In DFT the crystal passes our test of stability at the wavevectors that give these numbers, near the volume that zero-point motion gives it. It is stable throughout the zone in the learned potentials PET-OMAD, PET-MAD and PET-OMat, on structures that the potentials relaxed and DFT didn't.", "A separate calculation of its harmonic spectrum, by frozen waves, found no imaginary mode at its own wavevectors.", "The remaining notes are on the crystal's structure and ground state.", "The crystal lies 22 meV per atom above another structure of this formula, one from the Materials Project in space group P6/mmm."]}, "run_times": {"this_property": ["The learned potential PET-OMAD, relaxation, and quasi-harmonic phonons in supercells (2-atom unit cell): 34 s on 4 vCPUs (AMD EPYC).", "The learned potential PET-MAD, relaxation, and quasi-harmonic phonons in supercells (2-atom unit cell): 38 s on 4 vCPUs (AMD EPYC).", "The learned potential PET-OMat, relaxation, and quasi-harmonic phonons in supercells (2-atom unit cell): 35 s on 4 vCPUs (AMD EPYC).", "r²SCAN single point, 18 runs: from 3 s (2 atoms, 7,935 k-points) to 32 s (4 atoms, 396 k-points) on 4 vCPUs, summing to 3.9 min.", "r²SCAN single point, 72 runs (12 atoms): from 12 s to 48 s (both of those: 132 k-points) on 16 vCPUs, summing to 24 min.", "Together these used 6.9 vCPU-hours."]}}